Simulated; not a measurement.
{"material": "amorphous Hf₄₀Sc₃₄Zr₂₆ oxynitride with 29% N", "family": "amorphous high-κ oxides", "design": {"base": "Zr", "second": "Sc", "second_percent": 34, "third": "Hf", "third_percent": 40, "fourth": null, "fourth_percent": 0, "nitrogen": 29}, "nominal_atomic_percent": {"Hf": 15.39, "N": 17.84, "O": 43.67, "Sc": 13.09, "Zr": 10.01}, "method": "One cell of this glass, which learned potentials quenched from the melt and DFT then relaxed. One cell's values scatter about the glass's. Springs kept the hot anions from pairing. So fast a quench leaves more disorder than a real glass has, and the composition may really crystallise or unmix. VASP then calculated the cells in r²SCAN+rVV10 at one k-point, without spin. A cell counts as relaxed if no force is over 0.15 eV/Å. A learned potential proposes how the ions follow a strain or a field, and directions in which it slides are pinned. That can leave one cell's modulus a fifth too high. The moduli are Voigt's averages, an upper bound. Neighbours are counted within 1.32 times the cation's usual distance to its three nearest anions, and their means are over the cations. The mean bond length averages each kind of bond's median. The formation energy is from the elements' crystals and molecules, whose runs had their own cutoff and k-meshes, with no correction. The electrons' responses are plain r²SCAN's. The spectrum is of independent electrons on a finer mesh, with the empty bands raised by HSE06's shift. Tauc's line is fitted where α is 30,000 to 200,000 per cm, and no gap is given where it ends well below the cells' lowest transitions. The index is at 633 nm, from ε∞ in a finite field, with that spectrum's dispersion.", "check_against_measurements": {"summary": "Against measurements on dense films and bulk glasses of oxides and oxynitrides, this method's mean error, and its root-mean-square error in a change, were: density 1% low and 5% (45 cases); Young's modulus 18% low and 21% (29 cases); index 1% high and 3% (34 cases); dielectric constant κ 3% low and 37% (76 cases); Tauc gap 13% low and 23% (31 cases, and 1 with no value). Over amorphous materials of all sorts, they were 1% high and 2% for 50 bond lengths, and 1% high and 13% for 53 coordination numbers. No formation energy or thermal conductivity was compared.", "properties": {"density": {"bar": "met", "least_change_taken_as_resolved": "12%"}, "Young's modulus": {"bar": "missed, with an error in a change of 21% (23% among films), against a bar of 11% and 64% for predicting no change", "least_change_taken_as_resolved": "26%"}, "refractive index": {"bar": "missed, with an error in a change of 4.1% among films, against a bar of 3.5% and 19% for predicting no change", "least_change_taken_as_resolved": "7%"}, "dielectric constant κ": {"bar": "missed, with an error in a change of 37% (45% among films), against a bar of 15% and 90% for predicting no change", "least_change_taken_as_resolved": "57%"}, "Tauc gap": {"bar": "missed, with an error in a change of 23%, against a bar of 9% and 39% for predicting no change", "least_change_taken_as_resolved": "26%"}, "mean bond length": {"bar": "missed, with an error in a change of 2.7% among films, against a bar of 2% and 22% for predicting no change", "least_change_taken_as_resolved": "4%"}, "mean coordination number": {"bar": "missed, with an error in a change of 13% (15% among films), against a bar of 10% and 69% for predicting no change", "least_change_taken_as_resolved": "17%"}}}, "atoms_in_the_cell": {"Hf": 15, "N": 17, "O": 44, "Sc": 13, "Zr": 10}, "density_g_per_cm3": 6.909, "youngs_modulus_gpa": 139.589, "mean_coordination": 6.0, "mean_bond_length_angstrom": 2.132, "formation_energy_ev_per_atom": -3.159, "static_dielectric_constant": 28.931, "refractive_index": 2.359, "tauc_gap_ev": 3.574, "bulk_modulus_gpa": 111.09, "shear_modulus_gpa": 54.08, "electronic_dielectric_constant": 5.268, "hse06_gap_between_levels_at_gamma_ev": 3.648, "failures": [], "structure_from_the_learned_potential": {"cubic_cell_side_angstrom": 10.713, "positions_angstrom": {"Hf": [[9.733, 4.641, 8.149], [10.69, 2.414, 5.99], [8.623, 9.913, 1.786], [0.27, 5.177, 0.055], [3.347, 6.141, 2.688], [5.311, 9.849, 7.686], [8.707, 9.476, 4.971], [8.619, 5.824, 4.876], [1.334, 2.579, 9.107], [3.604, 3.956, 0.506], [10.323, 10.331, 7.535], [3.013, 2.352, 3.492], [5.946, 3.643, 3.746], [3.365, 9.374, 2.283], [5.767, 0.411, 4.447]], "N": [[2.249, 0.325, 2.946], [1.403, 5.798, 1.799], [2.344, 7.952, 3.51], [1.583, 2.805, 2.022], [7.699, 7.643, 5.107], [9.274, 6.196, 6.824], [2.007, 4.252, 10.055], [4.44, 3.498, 5.159], [1.509, 9.021, 0.947], [1.848, 2.033, 5.172], [0.641, 6.35, 9.092], [9.552, 9.988, 0.047], [6.32, 3.256, 7.832], [4.652, 4.45, 9.578], [4.973, 1.617, 3.084], [10.28, 3.256, 9.859], [9.817, 0.651, 5.419]], "O": [[3.676, 10.702, 8.429], [4.371, 2.09, 0.186], [7.048, 1.982, 5.052], [3.671, 5.342, 7.224], [0.868, 1.177, 7.56], [4.892, 9.371, 3.891], [7.152, 5.672, 3.013], [0.983, 9.205, 8.537], [9.837, 3.494, 4.408], [4.381, 4.26, 2.449], [8.724, 5.332, 9.85], [1.958, 6.974, 6.394], [3.65, 6.096, 0.512], [4.552, 6.503, 4.431], [2.2, 4.709, 4.146], [3.591, 7.855, 9.244], [6.521, 6.286, 0.174], [4.248, 9.617, 0.482], [7.354, 9.925, 6.505], [6.324, 0.695, 8.678], [7.012, 4.624, 5.24], [9.553, 4.507, 1.585], [0.809, 3.919, 7.284], [10.403, 8.947, 6.001], [10.111, 9.356, 3.278], [7.077, 2.957, 10.606], [9.956, 7.105, 0.836], [9.028, 3.118, 7.07], [4.891, 0.564, 6.229], [7.394, 2.731, 2.456], [3.13, 2.611, 7.828], [8.896, 0.732, 8.349], [6.489, 8.701, 8.999], [6.573, 6.029, 7.845], [10.12, 6.279, 3.634], [4.715, 7.608, 2.082], [7.67, 8.132, 2.052], [9.658, 1.256, 2.016], [7.084, 0.04, 0.722], [5.057, 8.236, 6.581], [7.647, 10.602, 3.592], [1.72, 0.951, 10.271], [2.429, 9.835, 5.791], [9.106, 8.661, 8.396]], "Sc": [[10.667, 8.402, 10.154], [2.629, 4.065, 6.068], [8.647, 1.86, 3.796], [1.019, 10.379, 4.534], [4.984, 7.661, 0.043], [2.899, 0.923, 6.7], [4.834, 2.236, 8.89], [0.315, 7.383, 7.288], [7.494, 1.75, 7.129], [6.009, 1.655, 1.216], [8.912, 2.843, 0.658], [6.125, 7.54, 3.574], [2.682, 9.678, 9.877]], "Zr": [[0.55, 4.37, 3.045], [7.597, 7.631, 7.287], [6.638, 4.664, 9.494], [0.949, 0.845, 1.404], [5.509, 4.623, 6.613], [8.135, 6.23, 1.319], [3.37, 7.945, 5.461], [7.856, 10.187, 9.538], [2.919, 5.929, 9.017], [0.604, 7.67, 2.433]]}}, "structure_relaxed_by_dft": {"cubic_cell_side_angstrom": 10.713, "positions_angstrom": {"Hf": [[9.724, 4.668, 8.153], [10.68, 2.431, 6.007], [8.626, 9.932, 1.802], [0.259, 5.17, 0.055], [3.367, 6.141, 2.68], [5.329, 9.856, 7.69], [8.712, 9.466, 4.965], [8.625, 5.801, 4.873], [1.319, 2.578, 9.092], [3.566, 3.923, 0.541], [10.328, 10.325, 7.531], [2.997, 2.371, 3.485], [5.945, 3.631, 3.753], [3.365, 9.382, 2.282], [5.773, 0.397, 4.458]], "N": [[2.256, 0.337, 2.928], [1.42, 5.794, 1.799], [2.365, 7.93, 3.478], [1.569, 2.798, 1.981], [7.697, 7.632, 5.114], [9.279, 6.213, 6.82], [1.999, 4.254, 10.05], [4.441, 3.514, 5.18], [1.522, 9.066, 0.949], [1.828, 1.989, 5.165], [0.631, 6.345, 9.076], [9.583, 10.0, 0.062], [6.317, 3.27, 7.832], [4.64, 4.417, 9.611], [4.971, 1.616, 3.101], [10.266, 3.246, 9.867], [9.785, 0.668, 5.435]], "O": [[3.694, 0.007, 8.436], [4.355, 2.082, 0.183], [7.034, 1.981, 5.054], [3.675, 5.344, 7.241], [0.864, 1.178, 7.555], [4.883, 9.357, 3.909], [7.151, 5.681, 3.018], [1.0, 9.199, 8.532], [9.831, 3.504, 4.416], [4.353, 4.236, 2.47], [8.717, 5.342, 9.852], [1.95, 6.922, 6.3], [3.654, 6.083, 0.515], [4.562, 6.492, 4.422], [2.193, 4.629, 4.132], [3.601, 7.862, 9.262], [6.524, 6.306, 0.177], [4.263, 9.638, 0.488], [7.354, 9.929, 6.496], [6.337, 0.709, 8.669], [7.024, 4.602, 5.237], [9.543, 4.497, 1.575], [0.802, 3.912, 7.295], [10.385, 8.936, 6.013], [10.122, 9.383, 3.276], [7.066, 2.959, 10.614], [9.979, 7.099, 0.826], [9.019, 3.148, 7.075], [4.878, 0.563, 6.225], [7.384, 2.729, 2.458], [3.122, 2.614, 7.822], [8.911, 0.747, 8.344], [6.502, 8.717, 9.007], [6.566, 6.046, 7.867], [10.111, 6.282, 3.617], [4.731, 7.609, 2.072], [7.684, 8.141, 2.058], [9.663, 1.255, 2.038], [7.118, 0.075, 0.719], [5.057, 8.239, 6.586], [7.647, 10.607, 3.6], [1.713, 0.948, 10.253], [2.408, 9.826, 5.785], [9.114, 8.689, 8.415]], "Sc": [[10.682, 8.397, 10.146], [2.63, 4.091, 6.08], [8.637, 1.862, 3.808], [1.031, 10.47, 4.532], [5.003, 7.681, 0.052], [2.895, 0.913, 6.711], [4.821, 2.237, 8.887], [0.354, 7.386, 7.261], [7.501, 1.767, 7.124], [5.992, 1.649, 1.214], [8.906, 2.812, 0.67], [6.132, 7.542, 3.572], [2.695, 9.684, 9.87]], "Zr": [[0.542, 4.346, 3.023], [7.603, 7.635, 7.297], [6.623, 4.658, 9.508], [0.927, 0.773, 1.371], [5.515, 4.65, 6.603], [8.145, 6.233, 1.319], [3.378, 7.953, 5.445], [7.877, 10.212, 9.54], [2.957, 5.91, 9.061], [0.602, 7.652, 2.458]]}}, "run_times": ["melt and quench on the learned potential PET-MAD-S 1.6 (with VASP's single points, to correct its pressure), 6 runs (99 to 101 atoms): 5,315 to 9,520 s each on 4 vCPUs (AMD EPYC).", "r²SCAN+rVV10 relaxation in VASP, 6 runs (99 to 101 atoms): 448 to 2,794 s each on 16 vCPUs (AMD EPYC).", "r²SCAN response to a field in VASP, 4 runs (99 to 101 atoms): 2,575 to 3,652 s each on 16 vCPUs (AMD EPYC).", "r²SCAN+rVV10 force constants in VASP, 4 runs (99 to 101 atoms): 608 to 1,091 s each on 16 vCPUs (AMD EPYC).", "r²SCAN+rVV10 elastic constants in VASP, 6 runs (99 to 101 atoms): 1,417 to 2,772 s each on 16 vCPUs (AMD EPYC).", "HSE06 levels in VASP, 4 runs (99 to 101 atoms): 332 to 543 s each on 16 vCPUs (AMD EPYC).", "r²SCAN optical spectrum in VASP, 4 runs (99 to 101 atoms): 986 to 1,658 s each on 16 vCPUs (AMD EPYC)."]}